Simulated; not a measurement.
{"formula": "Zr2Ni", "space_group": "I4/mcm", "property": "relaxed structure and ground state", "method": {"name": "r²SCAN+D3", "program": "dft", "in_general": "The crystal is relaxed with density functional theory in a plane-wave PAW code, using r²SCAN+D3, with spin. That is r²SCAN, a meta-GGA functional, with the D3(BJ) correction for dispersion forces. DFT starts from a learned potential's guess (PET-MAD or PET-OMat) where that lies near the starting structure, and from the starting structure too where the guess goes far. A few collinear magnetic orders are tried wherever a moment survives, and the relaxation keeps the starting symmetry unless such an order lowers it. All this is at 0 K, for perfectly ordered crystals, without zero-point energy, spin–orbit coupling or a Hubbard U. D3 adds an attraction between pairs of atoms, whose strength goes by their elements and their numbers of neighbours. It is used with Becke–Johnson damping and without its three-body term. D4 has one, but its pair terms differ too, since they depend on charges and have other fitted numbers. In the binding between layers, chains or molecules, that difference outweighed the triples in about half of 38 crystals that we compared. For some elements the pairs' strength can change abruptly with the number of neighbours, which put steps of up to 75 meV per atom in the energies of their measured crystals as we scaled the cells. Such steps turned up with Cr, Mn, Fe, Co, Ni, Ge, Mo, Tc, Ru, Pd, In, Sn, W, Re, Tl and Pb, though seldom with some of them."}, "notes": ["The dispersion term of r²SCAN+D3 can change abruptly with an atom's number of neighbours. As we scaled measured crystals' cells, this put steps of up to 15 meV per atom in the energies of some with Ni. We didn't check this crystal or its elements' references for such a step. One could make its cell and energy wrong."], "values": {"volume_Å3_per_atom": 17.98, "density_g_per_cm3": 7.42, "formation_energy_eV_per_atom": -0.308, "band_gap_eV": 0.0, "magnetic_order": "none"}, "structure": {"cell": {"a": 6.443, "c": 5.199}, "sites": [["Zr", "8h", 0.1639, 0.6639, 0], ["Ni", "4a", 0, 0, 0.25]], "relaxed_in": "r²SCAN+D3", "starting_structure": "a measured one from the Crystallography Open Database", "before_relaxation": {"space_group": "I4/mcm", "cell": {"a": 6.487, "c": 5.266}, "sites": [["Zr", "8h", 0.1641, 0.6641, 0], ["Ni", "4a", 0, 0, 0.25]]}}, "measured": ["Measured at an unlisted temperature: a = 6.487 Å and c = 5.266 Å (Zeitschrift für Physikalische Chemie (Frankfurt Am Main) 163, 219, 1989; COD 1539772). The relaxed volume is 2.6% smaller. In the measured cell, the relaxed fractional coordinates put every atom within 0.01 Å of its measured place."], "notes_on_the_results": {"notes": ["Relaxed Zr₂Ni: space group I4/mcm, 6 atoms in the primitive cell, 17.98 Å³ per atom, 7.42 g/cm³", "Neighbours: Zr has 4 Ni at 2.74 Å and 11 Zr at 2.99 to 3.41 Å. Ni has 2 Ni at 2.60 Å and 8 Zr at 2.74 Å.", "Formation energy: −0.308 eV per atom, from ω-Zr (space group P6/mmm; r²SCAN+D3 puts this form 16 meV per atom lower than hcp Zr) and ferromagnetic fcc Ni (space group Fm-3m).", "Magnetism: no moments. No lower state came from starting with parallel or opposed spins.", "Band gap (r²SCAN+D3): none, so it is a metal. The density of states at the Fermi level, averaged over about 0.1 eV, is 0.94 per eV per atom."]}, "run_times": {"this_calculation": ["r²SCAN+D3 single point, 17 runs: from 12 s (6 atoms, 7×7×7 k-mesh, light settings) to 3.4 min (12 atoms, 160 k-points, spin-polarised, light settings) on 4 vCPUs, summing to 22 min.", "r²SCAN+D3 relaxation (6 atoms, 7×7×7 k-mesh, 6 steps): 64 s on 4 vCPUs (Intel Xeon).", "r²SCAN+D3 single point with band energies (6 atoms, 8×8×8 k-mesh, bands at 216 k-points): 24 s on 4 vCPUs (AMD EPYC).", "s-dftd3, D3 dispersion energies at several volumes (6 atoms): 1 s on 4 vCPUs (AMD EPYC).", "Together these used 94 vCPU-minutes."]}}